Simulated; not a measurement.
{"formula": "ScCu8Ga3", "space_group": "P3m1", "property": "electric field gradients and quadrupole couplings", "method": {"name": "r²SCAN", "program": "dft", "known_error": "In our tests on 74 crystals, 83 quadrupole couplings of various elements lay typically 10% from the measured ones, and within 25% four times in five, though small ones can be far off."}, "notes": ["The gradients are for atoms at rest. Vzz is the tensor's principal value of largest size. A coupling is the size of eQVzz/h, for the isotope's tabulated quadrupole moment Q (Stone, IAEA, INDC(NDS)-0833, 2021). A site's number counts its element's sites in the structure's order."], "caution": "Some of these results are doubtful; see the notes after them.", "values": {"sites": {"Sc": {"Vzz_1e21_V_per_m2": -1.06, "asymmetry": 0.0, "isotope": "45Sc", "quadrupole_coupling_size_MHz": 5.63, "highest_NQR_line_MHz": 1.21}, "Cu1": {"Vzz_1e21_V_per_m2": -4.98, "asymmetry": 0.0, "Vzz_axis": "along c", "isotope": "63Cu", "quadrupole_coupling_size_MHz": 26.5, "highest_NQR_line_MHz": 13.2}, "Cu2": {"Vzz_1e21_V_per_m2": -5.23, "asymmetry": 0.0, "Vzz_axis": "along c", "isotope": "63Cu", "quadrupole_coupling_size_MHz": 27.8, "highest_NQR_line_MHz": 13.9}, "Cu3": {"Vzz_1e21_V_per_m2": -5.88, "asymmetry": 0.05, "Vzz_axis": "at right angles to c", "isotope": "63Cu", "quadrupole_coupling_size_MHz": 31.3, "highest_NQR_line_MHz": 15.7}, "Cu4": {"Vzz_1e21_V_per_m2": -4.66, "asymmetry": 0.14, "Vzz_axis": "at 31° to its shortest bond (to Cu)", "isotope": "63Cu", "quadrupole_coupling_size_MHz": 24.8, "highest_NQR_line_MHz": 12.4}, "Ga1": {"Vzz_1e21_V_per_m2": -4.82, "asymmetry": 0.0, "isotope": "69Ga", "quadrupole_coupling_size_MHz": 19.9, "highest_NQR_line_MHz": 9.96}, "Ga2": {"Vzz_1e21_V_per_m2": 4.29, "asymmetry": 0.0, "isotope": "69Ga", "quadrupole_coupling_size_MHz": 17.7, "highest_NQR_line_MHz": 8.87}, "Ga3": {"Vzz_1e21_V_per_m2": -1.3, "asymmetry": 0.0, "isotope": "69Ga", "quadrupole_coupling_size_MHz": 5.37, "highest_NQR_line_MHz": 2.68}}}, "structure": {"cell": {"a": 4.866, "c": 7.813}, "sites": [["Sc", "1a", 0, 0, 0], ["Cu", "1b", "1/3", "2/3", 0.0715], ["Cu", "1b", "1/3", "2/3", 0.569], ["Cu", "3d", 0.1632, 0.8368, 0.3232], ["Cu", "3d", 0.503, 0.497, 0.814], ["Ga", "1a", 0, 0, 0.6241], ["Ga", "1c", "2/3", "1/3", 0.1307], ["Ga", "1c", "2/3", "1/3", 0.5085]], "relaxed_in": "r²SCAN", "starting_structure": "a calculated one from the Alexandria database"}, "ground_state": {"method": "r²SCAN", "program": "dft", "energy_above_hull_meV_per_atom": 104, "magnetic_order": "none"}, "notes_on_the_results": {"notes": ["By Löwdin's projections, Cu1's d orbitals hold 9.73 electrons, and dxy + dx²−y² − (dxz + dyz)/2 − dz² is −0.01, with z along the axis of Vzz; Cu2's d orbitals hold 9.78 electrons, and dxy + dx²−y² − (dxz + dyz)/2 − dz² is −0.02, with z along the axis of Vzz; Cu3's d orbitals hold 9.75 electrons, and dxy + dx²−y² − (dxz + dyz)/2 − dz² is 0.00, with z along the axis of Vzz. These counts move charge from anions to cations, so they compare only between sites with like neighbours, and to about 0.03 electron. A positive imbalance makes Vzz more positive, but uneven p orbitals, which aren't counted, often outweigh it.", "At Sc, Ga1, Ga2 and Ga3, a coarser mesh of k-points may change the gradient by up to a quarter, or by 0.04 × 10²¹ V/m² where it is small."]}, "run_times": {"this_property": ["r²SCAN single point with electric field gradients (12 atoms, 1,352 k-points): 27 s on 16 vCPUs (Intel Xeon).", "r²SCAN single point with electric field gradients (12 atoms, 700 k-points): 90 s on 4 vCPUs (Intel Xeon).", "r²SCAN single point (12 atoms, 700 k-points): 2.0 min on 4 vCPUs (Intel Xeon).", "Together these used 21 vCPU-minutes."]}}